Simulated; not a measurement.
{"formula": "SrLa2In2", "space_group": "P4/mbm", "property": "magnetic ground state among collinear orders", "method": {"name": "r²SCAN", "program": "dft", "known_error": "On metals with no moment on V to Ni or in an f shell in our tests, it told rightly whether a magnet has a net moment or is an antiferromagnet in 4 of 7, gave moments to 7 of 18 that have no magnetic order, and made weak magnets' moments several times too large. Its competing phases and elements may have used any of our builds. Put on one zero, their energies agreed within 0.13 meV per atom in nine of ten, but about one magnetic run in fifty ended in another state."}, "notes": ["The moments are spins alone, and a site's is that within a sphere whose radius is about 0.4 of its atom's shortest bond.", "r²SCAN can give a metal moments that are too large, or that the real one lacks, and can choose the wrong order."], "caution": "Some of these results are doubtful; see the notes after them.", "structure": {"cell": {"a": 8.901, "c": 4.458}, "sites": [["Sr", "2a", 0, 0, 0], ["La", "4h", 0.1726, 0.6726, 0.5], ["In", "4g", 0.3792, 0.8792, 0]], "relaxed_in": "r²SCAN", "starting_structure": "a calculated one from the Alexandria database"}, "values": {"magnetic_order": "ferromagnetic", "kind_of_order_is_decided_in_this_method": false, "net_moment_μB_per_formula_unit": 1.05, "magnetisation_T": 0.069, "site_moments_μB": {"Sr": 0.1, "La": 0.14}, "spin_polarisation_at_fermi_level_percent": -2, "list_of_orders": [{"order": "parallel spins", "energy_meV_per_magnetic_atom": 0}, {"order": "no moments", "energy_meV_per_magnetic_atom": 43}]}, "ground_state": {"method": "r²SCAN", "program": "dft", "energy_above_hull_meV_per_atom": 58}, "notes_on_the_results": {"notes": ["A rougher run with slight opposed spins ended close enough in energy to parallel spins that those may not be the lowest, so the kind of order isn't decided.", "By their coarse meshes of k-points, the list's energies can be several meV off.", "The polarisation is averaged over about 0.1 eV, and is negative since it favours the minority spin.", "This is the lowest state found from six collinear starts. The list's distances and energies, per La, are from rougher runs with fewer k-points, on the structure relaxed from parallel spins. With the two compared states relaxed and with the full k-points, the best other state lies 40 meV per La higher. Most of the moment lies outside the spheres of the atoms that count as magnetic, so these energies aren't couplings between those atoms' spins. One rougher run, whose opposed spins are slight within the atomic spheres, ended 7.8 meV per La above parallel spins, and isn't counted among the other states. So parallel spins may lead by less or not at all."]}}